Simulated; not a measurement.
{"formula": "Y2Ag3Cd3", "space_group": "R3m", "property": "electric field gradients and quadrupole couplings", "method": {"name": "r²SCAN", "program": "dft", "known_error": "In our tests on 74 crystals, 83 quadrupole couplings of various elements lay typically 10% from the measured ones, and within 25% four times in five, though small ones can be far off."}, "caution": "Some of these results are doubtful; see the notes after them.", "structure": {"cell": {"a": 4.938, "c": 24.186}, "sites": [["Y", "3a", 0, 0, 0], ["Y", "3a", 0, 0, 0.4947], ["Ag", "3a", 0, 0, 0.1238], ["Ag", "3a", 0, 0, 0.3708], ["Ag", "3a", 0, 0, 0.8731], ["Cd", "3a", 0, 0, 0.2462], ["Cd", "3a", 0, 0, 0.6216], ["Cd", "3a", 0, 0, 0.7484]], "relaxed_in": "r²SCAN", "starting_structure": "a calculated one from the Alexandria database"}, "values": {"sites": null}, "ground_state": {"method": "r²SCAN", "program": "dft", "energy_above_hull_meV_per_atom": 2, "magnetic_order": "none"}, "notes_on_the_results": {"notes": ["The gradients are for atoms at rest. Vzz is the tensor's principal value of largest size, in 10²¹ V/m², and η its asymmetry. A site's number counts its element's sites in the structure's order. None is given as a value, since a gradient at Ag didn't settle.", "At Ag1, Vzz = −1.27 along c (along its bonds to Cd and Y) and η = 0. A coarser mesh of k-points changes it by 7%.", "At Ag2, Vzz = −0.56 along c (along its bonds to Cd and Y) and η = 0. A coarser mesh of k-points changes it by 17%.", "The gradient at Ag3 didn't settle, since its Vzz of about −0.01 changes by 0.08 on a coarser mesh of k-points.", "By Löwdin's projections, Ag1's d orbitals hold 9.79 electrons, and dxy + dx²−y² − (dxz + dyz)/2 − dz² is 0.00, with z along the axis of Vzz; Ag2's d orbitals hold 9.79 electrons, and dxy + dx²−y² − (dxz + dyz)/2 − dz² is 0.00, with z along the axis of Vzz. These counts move charge from anions to cations, so they compare only between sites with like neighbours, and to about 0.03 electron. A positive imbalance makes Vzz more positive, but uneven p orbitals, which aren't counted, often outweigh it.", "Vzz at other sites: Y1 −0.38, Y2 +0.81, Cd1 −0.73, Cd2 +0.65, Cd3 −0.11. Vzz at Cd1 and Cd3 is unsure, since it changes much with the k-points.", "At another element's site that isn't called unsure, a coarser mesh of k-points may change the gradient by up to a quarter, or by 0.04 × 10²¹ V/m² where it is small."]}, "run_times": {"this_property": ["r²SCAN single point with electric field gradients, 2 runs (8 atoms): 21 s (1,323 k-points) and 32 s (2,704 k-points) on 16 vCPUs (Intel Xeon).", "r²SCAN single point (8 atoms, 500 k-points): 41 s on 4 vCPUs (Intel Xeon).", "Together these used 17 vCPU-minutes."]}}